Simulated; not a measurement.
{"formula": "Mg2PdAl3", "space_group": "R-3m", "property": "relaxed structure and formation energy", "method": {"name": "r²SCAN", "program": "dft", "known_error": "On alloys and other crystals with few anions or none in our tests, it missed measured formation enthalpies by 0.05 eV per atom and volumes by 1.5% on average. Its competing phases and elements may have used one too. Put on one zero, their energies agreed within 0.13 meV per atom in nine of ten, but about one magnetic run in fifty ended in another state."}, "notes": ["A learned potential took the relaxation's first steps, and DFT finished it. No distortion of lower symmetry was looked for, except any that an order of spins or orbitals brings, so the crystal may be unstable against one.", "The hull is built from a list of measured and predicted phases of these elements, in the same method. Most of those were relaxed by a learned potential and then loosely by DFT, which in a few left the potential's cell as it was.", "In our tests the cohesive energies of 22 transition metals missed by 0.4 eV per atom on average, and a compound carries its elements' errors in proportion.", "The states at the Fermi level are averaged over about 0.1 eV.", "The formation energy is relative to hcp Mg, fcc Pd (ferromagnetic in r²SCAN, unlike the real metal; the moments lower that metal by about 10 meV per Pd atom) and fcc Al."], "structure": {"cell": {"a": 5.32, "c": 12.598}, "sites": [["Mg", "6c", 0, 0, 0.3737], ["Pd", "3a", 0, 0, 0], ["Al", "9d", 0.5, 0, 0.5]], "relaxed_in": "r²SCAN", "before_relaxation": {"source": "a calculated one, made by putting other elements into a structure from the Materials Project or the Crystallography Open Database and relaxing it with the learned potential PET-OMat", "space_group": "R-3m", "cell": {"a": 5.363, "c": 12.626}, "sites": [["Mg", "6c", 0, 0, 0.3737], ["Pd", "3a", 0, 0, 0], ["Al", "9d", 0.5, 0, 0.5]]}}, "values": {"formation_energy_eV_per_atom": -0.372, "energy_above_hull_meV_per_atom": 36, "cohesive_energy_eV_per_atom": 3.42, "band_gap_eV": 0.0, "states_at_fermi_level_per_eV_per_atom": 0.34, "unenhanced_sommerfeld_coefficient_mJ_per_K2_per_mol_of_atoms": 0.81, "density_g_per_cm3": 3.81, "volume_Å3_per_atom": 17.15, "magnetic_order": "none", "dimensions_of_bonding": 3, "is_polar": false, "nearest_neighbours_Å": {"Pd–Al": 2.6, "Mg–Al": 3.03}, "neighbours": {"Mg": "9 Al (3 at 3.03 and 6 at 3.10 Å), 3 Pd at 3.11 Å and 4 Mg (1 at 3.18 and 3 at 3.24 Å)", "Pd": "6 Al at 2.60 Å and 6 Mg at 3.11 Å [icosahedron]", "Al": "2 Pd at 2.60 Å, 4 Al at 2.66 Å and 6 Mg (2 at 3.03 and 4 at 3.10 Å) [icosahedron]"}, "lowest_mixture_of_other_formulas": [{"formula": "MgPdAl2", "space_group": "Pnma", "share_of_atoms": 0.667, "formation_energy_eV_per_atom": -0.548, "structure_is_from": "Alexandria"}, {"formula": "Mg3Al2", "space_group": "P4_132", "share_of_atoms": 0.208, "formation_energy_eV_per_atom": -0.018, "structure_is_from": "OQMD"}, {"formula": "MgAl2", "space_group": "P6_3/mmc", "share_of_atoms": 0.125, "formation_energy_eV_per_atom": -0.012, "structure_is_from": "the Materials Project"}], "energy_above_that_mixture_meV_per_atom": -2}, "notes_on_the_results": {"notes": ["The crystal lies 36 meV per atom above another structure of this formula, one from Alexandria in space group P6_3/mmc. That structure has a formation energy of −0.408 eV per atom and 17.1 Å³ per atom, and is listed with 12 atoms in its primitive cell. On its own mesh of k-points, that structure's gap is zero in r²SCAN.", "No moments survive from a start with parallel spins."]}, "run_times": {"relaxation_and_ground_state": ["The learned potential PET-MAD, first guess at the structure, which DFT may not use (6 atoms): 9 s on 4 vCPUs (AMD EPYC).", "r²SCAN single point, 4 runs (6 atoms): from 5 s (7×7×7 k-mesh, light settings) to 15 s (1,024 k-points) on 4 vCPUs (AMD EPYC), summing to 36 s.", "r²SCAN relaxation (6 atoms, 7×7×7 k-mesh, 4 steps): 7 s on 4 vCPUs (AMD EPYC).", "r²SCAN relaxation (6 atoms, 1,024 k-points, 4 steps): 8 s on 16 vCPUs (AMD EPYC).", "r²SCAN single point with band energies (6 atoms, 448 k-points, bands at 247 k-points): 19 s on 4 vCPUs (AMD EPYC).", "Together these used 6.9 vCPU-minutes."]}}